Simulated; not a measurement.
{"fragment": "CH2CCHC(CH2)OH", "formula": "C5H6O", "face": "ScSi(010)", "about": "Part of a network of reactions for the thermal atomic layer deposition of ScSi on itself. The slab was cut from the crystal at rev-vdW-DF2's lattice (a = 3.975, b = 9.870, c = 3.658 Å), and is 7.6 Å thick, with its lowest 50% of atoms held and Sc and Si outermost. In rev-vdW-DF2 it had the lowest surface energy of 26 endings of 9 low-index faces that aren't polar, each in its smallest cell, at chemical potentials midway between those of the film's equilibria with its two neighbouring solids. In rev-vdW-DF2's tests of this slab with Cl, CO and an adatom, a finer k-mesh than the energies' moved an energy of adsorption by up to 0.01 eV (0.6%), a wider cell (where the site was the same) by 0.007 eV (0.3%), and more held layers by 0.02 eV (1.1%), where the percentages are of those energies' mean size. Its low work function can bring the program's warning of density in the vacuum, but 7.5 Å more vacuum moved the energies of HN(CH₃)₂, CH₃ and Br by at most 0.001 eV (0.1% of their binding).", "method": "Plane-wave PAW DFT. rev-vdW-DF2 made the structures and vibrations, from starts that learned potentials proposed, and r²SCAN+rVV10, optB88-vdW and RPBE are single points on those structures. optB88-vdW is close kin to rev-vdW-DF2, so their agreement shows little, and RPBE has no dispersion, so it binds large fragments too weakly. A star marks what is adsorbed. Each fragment is alone in its cell on a clean face, where a film that grows is crowded and rough. Energies are electronic, with no zero-point energy unless they say so. The slab is Sc32Si32, with its lowest 32 atoms held, in a cell of 1.16 nm² by 25 Å, with a dipole correction. Its k-mesh is 2×2 shifted for structures and 3×3 for energies, which are extrapolated from a Gaussian smearing of 0.2 eV. Each energy had a search for lower electronic states. rev-vdW-DF2's also tested for a magnet, and the other methods have spin only where it found one. Free molecules and solids were relaxed in rev-vdW-DF2 too, in cells and meshes of their own, and each method has one cutoff for them and the slab. Atoms count as bonded within 1.22 times the sum of their covalent radii plus 0.1 Å, and hollows of different stacking aren't told apart. Wavenumbers are with the slab held still, so by the reduced mass the stretch of a bond to one of its atoms is too low, by up to about half where that atom is much the lighter.", "search": "The learned potential PET-MAD relaxed 112 starts, which were made by docking it at random sites. It then tried 96 changes to the lowest. Another learned potential relaxed 144 more starts. DFT relaxed 5 of the proposed structures.", "known_errors": ["Against 9 binding energies of H, O and small molecules on Ru, Rh and Ir, derived from measurements, the mean absolute error was 0.33 eV (29% of the mean size) in rev-vdW-DF2, 0.49 (43%) in r²SCAN+rVV10, 0.33 (29%) in optB88-vdW and 0.29 (25%) in RPBE. In rev-vdW-DF2, all of them were too strong. RPBE's error is mostly that of NH₃ and two alkanes, which it binds too weakly or not at all. In rev-vdW-DF2, 7 differences between them of over 0.2 eV (0.61 on average) were 25% off, and 100% had the right sign. So rev-vdW-DF2 missed our pass mark (0.2 eV and 25%, with differences under 50% off and 85% right in sign). Trends between faces are barely tested. No measured case had a halogen, a precursor or a large ligand, or was on Mo or a compound.", "A random 75 early fragments were searched again, about three times as hard and from another seed. In rev-vdW-DF2 that found a state over 0.1 eV lower (3% of a mean formation energy) in 6 of them, by at most 0.8 eV. The larger ones among them had had about 50 to 65 starts on PET-MAD, where later ones have 112."], "first_starts_that_became_something_else_on_PET-MAD": {"cyclo[C(OH)CH2CH2CCH]*": 1, "cyclo[C(CH2)CH2C(OH)CH]*": 1, "CH2CCHCCH2* + OH*": 1}, "adsorption_energy_eV": {"reaction": "CH2CCHC(CH2)OH(g) → CH2CCHC(CH2)OH*", "rev-vdW-DF2": -2.97, "r²SCAN+rVV10": -3.21, "optB88-vdW": -3.1, "RPBE": -1.69, "range": "1.52 eV, 55% of their mean size (0.24 eV without RPBE)", "signs": "agree"}, "formation_energy_eV": {"reaction": "5 CH4(g) + H2O(g) → CH2CCHC(CH2)OH* + 8 H2(g)", "rev-vdW-DF2": 4.79, "r²SCAN+rVV10": 5.41, "optB88-vdW": 4.56, "RPBE": 6.62, "range": "2.06 eV, 39% of their mean size (0.85 eV without RPBE)", "signs": "agree"}, "desorption": {"about": "Whole, by detailed balance with an ideal gas, assuming that every collision sticks with no barrier, on 15 sites a nm². It may react sooner. The adsorbate's atoms vibrate harmonically on a rigid slab, with imaginary modes and those under 50 cm⁻¹ raised to that, which understates the entropy of what is loosely bound.", "°C": [200, 300, 400], "rev-vdW-DF2_zero_point_change_on_adsorbing_eV": -0.03, "free_energy_of_adsorption_at_10_Pa_eV": {"rev-vdW-DF2": [-1.58, -1.29, -1.0], "r²SCAN+rVV10": [-1.82, -1.53, -1.24], "optB88-vdW": [-1.71, -1.42, -1.13], "RPBE": [-0.31, -0.01, 0.28]}, "log10_rate_constant_per_s": {"rev-vdW-DF2": [-12.9, -7.4, -3.6], "r²SCAN+rVV10": [-15.4, -9.5, -5.4], "optB88-vdW": [-14.3, -8.6, -4.6], "RPBE": [0.7, 3.8, 6.0], "range": [16.1, 13.3, 11.4], "range_without_RPBE": [2.5, 2.1, 1.8]}}, "in_rev-vdW-DF2": {"bonded": "C to 1 Sc (×3); C to 2 Sc; O to 1 Sc", "bonds_to_the_slab_Å": {"C1–Sc(s)": [2.52], "C4–Sc(s)": [2.33, 2.77], "C7–Sc(s)": [2.78], "C8–Sc(s)": [2.37], "O11–Sc(s)": [2.37]}, "own_bonds_Å": {"C1–C4": 1.37, "C4–C5": 1.46, "C5–C7": 1.4, "C7–C8": 1.42, "C7–O11": 1.42}, "bader_charge_e": -1.36, "bader_charges_e": {"C1": -0.28, "C4": -0.39, "C5": -0.14, "C7": 0.34, "C8": -0.29, "O11": -1.15}, "work_function_eV": {"clean": 2.93, "with_it": 3.35}, "d_band_centre_of_the_bonded_atoms_when_clean_eV": 1.38, "largest_move_of_a_slab_atom_Å": 0.25, "wavenumbers_cm-1": "67 102 132 175 188 221 235 285 339 383 443 508 589 591 634 671 715 745 816 831 915 1015 1059 1173 1264 1296 1357 1385 1484 1514 2835 2964 2987 3010 3101 3326", "poses_and_their_eV_above_it_on_the_structures_mesh": [["C to 1 Sc (×3); C to 2 Sc; O to 1 Sc", 0.0], ["C to 1 Sc (×4); C to 2 Sc; O to 1 Sc", 0.0], ["C to 1 Sc (×3); C to 2 Sc; O to 1 Sc", 0.02], ["C to 1 Sc (×4); O to 1 Sc", 0.03], ["C to 2 Sc (×2); C to 1 Sc (×2); O to 1 Sc", 0.04]], "structure_Å": "C1 0.00 0.00 2.50; H2 -1.02 0.36 2.25; H3 0.02 -0.66 3.38; C4 1.10 0.64 1.99; C5 2.47 0.33 2.38; H6 3.14 1.16 2.60; C7 3.07 -0.93 2.42; C8 4.46 -1.21 2.46; H9 4.77 -2.20 2.79; H10 5.07 -0.38 2.85; O11 2.26 -2.07 2.20; H12 1.32 -1.74 2.19; Sc(s) -0.59 -0.51 0.11; Sc(s) 1.75 1.97 0.19; Sc(s) 4.68 -0.59 0.18; Sc(s) 2.27 -3.21 0.13"}, "run_times": ["a search for a fragment's poses with the learned potential PET-MAD (76 atoms): 501 s on 16 vCPUs (Intel Xeon).", "relaxations with a learned potential, and not DFT (76 atoms): 22 s on one shared H100.", "rev-vdW-DF2 relaxation of a slab, 6 runs (64 to 76 atoms): 66 to 313 s each on 16 vCPUs (AMD EPYC, Intel Xeon).", "rev-vdW-DF2 single point on a slab, with a search for lower electronic states, 3 runs (64 to 76 atoms): 26 to 467 s each on 16 vCPUs (AMD EPYC, Intel Xeon).", "r²SCAN+rVV10 single point on a slab, with a search for lower electronic states, 2 runs (64 to 76 atoms): 99 to 224 s each on 16 vCPUs (AMD EPYC, Intel Xeon).", "optB88-vdW single point on a slab, with a search for lower electronic states, 2 runs (64 to 76 atoms): 34 to 63 s each on 16 vCPUs (AMD EPYC, Intel Xeon).", "RPBE single point on a slab, with a search for lower electronic states, 2 runs (64 to 76 atoms): 41 to 48 s each on 16 vCPUs (Intel Xeon).", "rev-vdW-DF2 force constants of an adsorbate by finite differences in the DFT code, 2 runs (76 atoms): 513 to 871 s each on 16 vCPUs (AMD EPYC, Intel Xeon)."]}